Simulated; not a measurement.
{"material": "amorphous Al₆₆Hf₂₅La₉ oxide", "family": "amorphous high-κ oxides", "design": {"base": "Al", "second": "La", "second_percent": 9, "third": "Hf", "third_percent": 25, "fourth": null, "fourth_percent": 0, "nitrogen": 0}, "nominal_atomic_percent": {"Al": 25.14, "Hf": 9.52, "La": 3.43, "O": 61.9}, "method": "One cell of this glass, which learned potentials quenched from the melt and DFT then relaxed. One cell's values scatter about the glass's. Springs kept the hot anions from pairing. So fast a quench leaves more disorder than a real glass has, and the composition may really crystallise or unmix. VASP then calculated the cells in r²SCAN+rVV10 at one k-point, without spin. A cell counts as relaxed if no force is over 0.15 eV/Å. A learned potential proposes how the ions follow a strain or a field, and directions in which it slides are pinned. That can leave one cell's modulus a fifth too high. The moduli are Voigt's averages, an upper bound. Neighbours are counted within 1.32 times the cation's usual distance to its three nearest anions, and their means are over the cations. The mean bond length averages each kind of bond's median. The formation energy is from the elements' crystals and molecules, whose runs had their own cutoff and k-meshes, with no correction. The electrons' responses are plain r²SCAN's. The spectrum is of independent electrons on a finer mesh, with the empty bands raised by HSE06's shift. Tauc's line is fitted where α is 30,000 to 200,000 per cm, and no gap is given where it ends well below the cells' lowest transitions. The index is at 633 nm, from ε∞ in a finite field, with that spectrum's dispersion.", "check_against_measurements": {"summary": "Against measurements on dense films and bulk glasses of oxides and oxynitrides, this method's mean error, and its root-mean-square error in a change, were: density 1% low and 5% (45 cases); Young's modulus 18% low and 21% (29 cases); index 1% high and 3% (34 cases); dielectric constant κ 3% low and 37% (76 cases); Tauc gap 13% low and 23% (31 cases, and 1 with no value). Over amorphous materials of all sorts, they were 1% high and 2% for 50 bond lengths, and 1% high and 13% for 53 coordination numbers. No formation energy or thermal conductivity was compared.", "properties": {"density": {"bar": "met", "least_change_taken_as_resolved": "12%"}, "Young's modulus": {"bar": "missed, with an error in a change of 21% (23% among films), against a bar of 11% and 64% for predicting no change", "least_change_taken_as_resolved": "26%"}, "refractive index": {"bar": "missed, with an error in a change of 4.1% among films, against a bar of 3.5% and 19% for predicting no change", "least_change_taken_as_resolved": "7%"}, "dielectric constant κ": {"bar": "missed, with an error in a change of 37% (45% among films), against a bar of 15% and 90% for predicting no change", "least_change_taken_as_resolved": "57%"}, "Tauc gap": {"bar": "missed, with an error in a change of 23%, against a bar of 9% and 39% for predicting no change", "least_change_taken_as_resolved": "26%"}, "mean bond length": {"bar": "missed, with an error in a change of 2.7% among films, against a bar of 2% and 22% for predicting no change", "least_change_taken_as_resolved": "4%"}, "mean coordination number": {"bar": "missed, with an error in a change of 13% (15% among films), against a bar of 10% and 69% for predicting no change", "least_change_taken_as_resolved": "17%"}}}, "atoms_in_the_cell": {"Al": 26, "Hf": 9, "La": 4, "O": 63}, "density_g_per_cm3": 5.449, "youngs_modulus_gpa": 144.172, "mean_coordination": 5.359, "mean_bond_length_angstrom": 2.008, "formation_energy_ev_per_atom": -3.427, "static_dielectric_constant": 15.024, "refractive_index": 1.848, "tauc_gap_ev": 6.069, "bulk_modulus_gpa": 113.369, "shear_modulus_gpa": 55.965, "electronic_dielectric_constant": 3.348, "hse06_gap_between_levels_at_gamma_ev": 5.674, "failures": [], "structure_from_the_learned_potential": {"cubic_cell_side_angstrom": 10.58, "positions_angstrom": {"Al": [[4.311, 4.967, 5.48], [1.459, 4.053, 6.277], [2.941, 1.684, 8.136], [1.961, 0.691, 10.508], [0.603, 10.426, 3.789], [6.235, 6.388, 10.067], [5.119, 5.512, 2.945], [5.635, 9.922, 6.471], [2.798, 10.168, 5.535], [8.327, 8.592, 0.096], [10.307, 7.375, 9.298], [8.247, 9.79, 5.243], [2.719, 2.126, 4.91], [7.526, 1.968, 6.564], [10.329, 1.991, 1.262], [7.583, 7.836, 2.865], [8.231, 7.396, 7.537], [10.379, 7.678, 2.058], [3.815, 9.234, 1.244], [0.219, 8.619, 6.329], [5.153, 7.086, 7.399], [3.689, 9.199, 9.15], [2.047, 6.824, 8.206], [9.228, 4.49, 7.801], [3.794, 0.854, 2.81], [5.983, 2.782, 4.505]], "Hf": [[5.874, 3.679, 7.977], [9.699, 2.239, 4.601], [4.874, 8.417, 4.122], [1.459, 3.994, 2.913], [1.35, 3.991, 9.421], [2.807, 6.516, 0.68], [2.054, 7.121, 3.901], [5.95, 0.557, 9.56], [9.7, 5.774, 4.841]], "La": [[9.335, 0.524, 8.666], [8.359, 4.6, 1.271], [7.179, 0.58, 2.252], [4.47, 3.417, 0.677]], "O": [[4.86, 9.885, 2.59], [2.679, 8.478, 10.553], [3.071, 4.855, 10.106], [9.036, 6.785, 2.987], [1.63, 2.868, 7.743], [1.072, 2.76, 4.946], [8.888, 8.541, 8.918], [1.178, 6.331, 9.733], [6.034, 7.046, 3.015], [5.743, 1.517, 0.661], [3.218, 3.668, 5.686], [7.714, 3.828, 7.22], [10.192, 4.387, 6.292], [5.254, 1.744, 3.345], [4.609, 10.233, 5.144], [4.005, 6.375, 4.467], [6.208, 4.555, 1.87], [3.623, 7.646, 8.146], [2.457, 0.436, 3.99], [2.559, 0.052, 8.949], [7.67, 10.296, 10.23], [8.276, 6.431, 5.974], [9.056, 8.854, 6.491], [2.928, 0.281, 1.325], [1.877, 5.318, 7.454], [0.206, 0.789, 0.044], [1.062, 6.359, 2.13], [4.971, 5.347, 7.067], [9.922, 3.698, 9.206], [8.243, 9.067, 1.822], [9.795, 4.092, 3.496], [2.921, 2.618, 3.052], [9.367, 0.135, 4.247], [10.071, 7.981, 0.381], [3.367, 7.894, 2.445], [0.614, 3.589, 1.08], [7.595, 6.944, 0.414], [7.172, 0.143, 6.276], [9.281, 6.174, 8.39], [7.242, 1.666, 8.398], [4.966, 10.035, 8.045], [0.357, 7.33, 5.168], [1.436, 5.247, 4.533], [5.654, 8.145, 6.123], [0.806, 8.072, 7.906], [5.532, 4.445, 4.346], [4.744, 6.713, 0.288], [2.922, 8.45, 5.149], [6.574, 7.136, 8.421], [2.991, 1.12, 6.42], [0.707, 8.845, 3.01], [7.689, 2.37, 4.522], [7.118, 9.043, 4.124], [5.79, 2.499, 6.233], [0.243, 1.463, 2.883], [8.62, 2.297, 1.33], [3.377, 5.11, 2.252], [2.399, 2.331, 10.064], [6.292, 4.619, 9.704], [4.606, 2.253, 8.737], [9.314, 1.676, 6.538], [0.935, 10.049, 5.647], [4.902, 9.561, 10.434]]}}, "structure_relaxed_by_dft": {"cubic_cell_side_angstrom": 10.566, "positions_angstrom": {"Al": [[4.324, 4.961, 5.475], [1.461, 4.053, 6.258], [2.925, 1.686, 8.132], [1.957, 0.674, 10.492], [0.622, 10.417, 3.787], [6.219, 6.386, 10.056], [5.125, 5.502, 2.931], [5.63, 9.916, 6.46], [2.801, 10.155, 5.54], [8.312, 8.588, 0.093], [10.289, 7.383, 9.279], [8.239, 9.786, 5.236], [2.737, 2.122, 4.904], [7.519, 1.979, 6.549], [10.325, 1.984, 1.267], [7.58, 7.819, 2.867], [8.208, 7.397, 7.518], [10.369, 7.676, 2.055], [3.81, 9.204, 1.243], [0.218, 8.609, 6.32], [5.15, 7.075, 7.386], [3.676, 9.177, 9.13], [2.042, 6.811, 8.199], [9.212, 4.498, 7.779], [3.795, 0.849, 2.799], [5.982, 2.784, 4.501]], "Hf": [[5.87, 3.659, 7.975], [9.7, 2.237, 4.609], [4.869, 8.401, 4.116], [1.447, 3.975, 2.918], [1.335, 3.99, 9.404], [2.788, 6.506, 0.686], [2.054, 7.107, 3.905], [5.92, 0.554, 9.545], [9.679, 5.763, 4.827]], "La": [[9.31, 0.551, 8.665], [8.358, 4.578, 1.169], [7.165, 0.571, 2.24], [4.453, 3.419, 0.681]], "O": [[4.856, 9.864, 2.582], [2.666, 8.46, 10.537], [3.053, 4.846, 10.089], [9.039, 6.783, 2.99], [1.611, 2.862, 7.726], [1.086, 2.752, 4.938], [8.872, 8.545, 8.902], [1.163, 6.319, 9.723], [6.029, 7.036, 3.014], [5.696, 1.498, 0.671], [3.218, 3.67, 5.67], [7.707, 3.822, 7.203], [10.183, 4.376, 6.28], [5.252, 1.734, 3.357], [4.605, 10.222, 5.131], [4.002, 6.367, 4.468], [6.219, 4.545, 1.858], [3.618, 7.626, 8.136], [2.463, 0.437, 3.989], [2.546, 0.042, 8.928], [7.638, 10.28, 10.228], [8.252, 6.416, 5.962], [9.04, 8.836, 6.473], [2.919, 0.269, 1.323], [1.865, 5.301, 7.455], [0.203, 0.782, 0.05], [1.062, 6.348, 2.13], [4.973, 5.336, 7.065], [9.879, 3.718, 9.215], [8.238, 9.052, 1.822], [9.797, 4.072, 3.489], [2.927, 2.611, 3.03], [9.368, 0.141, 4.246], [10.057, 7.97, 0.377], [3.361, 7.879, 2.444], [0.616, 3.581, 1.068], [7.582, 6.941, 0.412], [7.164, 0.155, 6.266], [9.272, 6.179, 8.368], [7.211, 1.682, 8.39], [4.948, 10.019, 8.028], [0.352, 7.312, 5.171], [1.426, 5.232, 4.537], [5.654, 8.137, 6.114], [0.808, 8.065, 7.897], [5.539, 4.445, 4.335], [4.73, 6.696, 0.297], [2.923, 8.438, 5.149], [6.562, 7.138, 8.418], [2.992, 1.126, 6.417], [0.718, 8.831, 3.013], [7.687, 2.376, 4.544], [7.114, 9.037, 4.116], [5.771, 2.506, 6.227], [0.264, 1.473, 2.883], [8.612, 2.278, 1.321], [3.381, 5.109, 2.258], [2.382, 2.316, 10.032], [6.303, 4.618, 9.693], [4.59, 2.242, 8.733], [9.307, 1.675, 6.548], [0.941, 10.035, 5.64], [4.889, 9.537, 10.415]]}}, "run_times": ["melt and quench on the learned potential PET-MAD-S 1.6 (with VASP's single points, to correct its pressure), 6 runs (97 to 102 atoms): 9,951 to 11,048 s each on 4 vCPUs (AMD EPYC).", "r²SCAN+rVV10 relaxation in VASP, 6 runs (97 to 102 atoms): 405 to 1,761 s each on 16 vCPUs (AMD EPYC).", "r²SCAN response to a field in VASP, 4 runs (97 to 102 atoms): 811 to 2,008 s each on 16 vCPUs (AMD EPYC, Intel Xeon).", "r²SCAN+rVV10 force constants in VASP, 4 runs (97 to 102 atoms): 764 to 1,188 s each on 16 vCPUs (AMD EPYC).", "r²SCAN+rVV10 elastic constants in VASP, 6 runs (97 to 102 atoms): 650 to 1,510 s each on 16 vCPUs (AMD EPYC, Intel Xeon).", "HSE06 levels in VASP, 4 runs (97 to 102 atoms): 213 to 300 s each on 16 vCPUs (AMD EPYC).", "r²SCAN optical spectrum in VASP, 4 runs (97 to 102 atoms): 619 to 1,079 s each on 16 vCPUs (AMD EPYC)."]}